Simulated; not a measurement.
{"formula": "Cs3PbMn2Cl9", "space_group": "P-3m1", "property": "band gap", "method": {"name": "HSE06, without phonons or spin–orbit coupling, but for the values that name the coupling", "program": "dft", "known_error": "In our tests on 44 magnetic insulators of 3d metals, HSE06 missed the measured gap, mostly an edge of absorption, by 0.7 eV on average, and was usually too wide."}, "notes": ["Excitations within a partly filled d shell can absorb light far below this gap.", "That is with the moments along c, and is only an estimate, since a magnet's band edges may be other states in the two methods.", "The remaining notes are on the crystal's structure and ground state.", "r²SCAN+U+rVV10 can choose the wrong magnetic order, or give one to a crystal that really has none."], "caution": "The crystal's structure or ground state is in some doubt; see the notes after the results.", "values": {"band_gap_eV": 4.38, "gap_type": "indirect", "valence_top_at": "K", "conduction_bottom_at": "A", "least_direct_gap_eV": 4.65, "least_direct_gap_at": "H", "band_gap_with_spin_orbit_eV": 3.76, "sizes_of_the_largest_moments_within_atomic_spheres_μB": {"Mn": 4.47}}, "structure": {"cell": {"a": 7.417, "c": 9.146}, "sites": [["Cs", "1a", 0, 0, 0], ["Cs", "2d", "1/3", "2/3", 0.3308], ["Pb", "1b", 0, 0, 0.5], ["Mn", "2d", "1/3", "2/3", 0.8475], ["Cl", "3e", 0.5, 0, 0], ["Cl", "6i", 0.1762, 0.8238, 0.6832]], "relaxed_in": "r²SCAN+U+rVV10 (U = 1.7 eV on Mn)", "starting_structure": "a calculated one from the Alexandria database"}, "ground_state": {"method": "r²SCAN+U+rVV10", "program": "dft", "energy_above_hull_meV_per_atom": 10, "band_gap_eV": 3.83, "band_gap_with_spin_orbit_eV": 3.22, "magnetic_order": "antiferromagnetic"}, "notes_on_the_results": {"notes": ["The gap with spin–orbit coupling is HSE06's, less the 0.62 eV that the coupling takes from the gap in r²SCAN+U+rVV10 on this structure.", "The remaining notes are on the crystal's structure and ground state.", "In rougher runs, whose k-points may differ, another magnetic order lies only 1.5 meV per Mn above the one that is given, and has a gap in r²SCAN+U+rVV10 that is about 0.3 eV narrower."]}, "run_times": {"this_property": ["HSE06 single point with band energies (15 atoms, 18 k-points, bands at 3 k-points, spin-polarised): 82 s on 16 vCPUs (Intel Xeon)."]}}